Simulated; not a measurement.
{"formula": "ZnCoF6", "space_group": "R-3", "property": "dielectric response", "method": {"name": "r²SCAN+U (U = 2.3 eV on Co) finite displacements for the vibrations and the Born charges, by forces and Berry phases, and HSE06 perturbation theory for the electronic permittivity, at 0 K, in its magnetic order", "program": "dft", "known_error": "In our tests of this method on magnetic insulators in which HSE06 gave a value, most of them with a U, the electronic permittivity was typically 5% from the measured one (12 crystals, whose mean errors reached 10%), and the static one typically 7% (15, many measured at room temperature, whose mean errors reached 21%)."}, "notes": ["Those differ slightly, which adds to the error of any difference between the runs, and can by itself fail a check.", "Perturbation theory here doesn't take r²SCAN with spin, so the electronic permittivity is HSE06's, on the same structure.", "The indices and the reflectance, at normal incidence, hold well below the gap and above the vibrations, and the polarisability is by Clausius and Mossotti's relation. A single permittivity is a mean over directions, and the single index and the reflectance follow from the mean electronic permittivity. The principal indices are listed lowest first, and the birefringence is their spread.", "Tensors have x along a and y in the plane of a and b, and a Born tensor is that of the atom at its site's listed position, with a row for each direction of the field.", "The listed frequencies are harmonic, at Γ and transverse, with each degenerate set given once. Stability away from Γ wasn't calculated.", "The remaining notes are on the crystal's structure and ground state.", "In our tests on five chlorides and bromides, the gap in r²SCAN with a U was up to 1.5 eV too narrow. We have tested no fluoride, whose gap may be several eV too narrow.", "r²SCAN+U can choose the wrong magnetic order, or give one to a crystal that really has none."], "structure": {"cell": {"a": 4.887, "c": 13.047}, "sites": [["Zn", "3a", 0, 0, 0], ["Co", "3b", 0, 0, 0.5], ["F", "18f", 0.0201, 0.3097, 0.5787]], "relaxed_in": "r²SCAN+U (U = 2.3 eV on Co)", "starting_structure": "a calculated one from the Materials Project"}, "values": {"static_permittivity": 6.49, "electronic_permittivity": 3.07, "ionic_permittivity": 3.42, "refractive_index": 1.75, "principal_refractive_indices": [1.741, 1.741, 1.773], "birefringence": 0.032, "reflectance_below_the_gap": 0.075, "electronic_polarisability_Å3_per_formula_unit": 8.76, "static_permittivity_tensor": [[6.08, 0, 0], [0, 6.08, 0], [0, 0, 7.32]], "electronic_permittivity_tensor": [[3.03, 0, 0], [0, 3.03, 0], [0, 0, 3.14]], "born_charges_e": [{"site": "Zn", "mean": 2.77, "tensor": [[2.68, -0.37, 0], [0.37, 2.68, 0], [0, 0, 2.97]]}, {"site": "Co", "mean": 3.24, "tensor": [[3.16, 0.6, 0], [-0.6, 3.16, 0], [0, 0, 3.39]]}, {"site": "F", "mean": -1.0, "tensor": [[-0.54, 0.21, 0.13], [0.28, -1.41, -0.76], [0.24, -0.76, -1.06]]}], "infrared_active_frequencies_cm-1": [179, 180, 236, 304, 359, 395, 598, 615], "permittivity_that_each_adds": [1.13, 0.97, 0.26, 0.05, 0.03, 0.07, 0.34, 0.57], "other_optical_frequencies_cm-1": [145, 215, 308, 321, 459, 602], "highest_polar_longitudinal_frequency_cm-1": 702}, "ground_state": {"method": "r²SCAN+U", "program": "dft", "energy_above_hull_meV_per_atom": 0, "magnetic_order": "antiferromagnetic"}, "notes_on_the_results": {"notes": ["Of the 3.42 that the ions add to the mean permittivity, 1.13 comes from the vibration at 179 cm⁻¹ (kinetic energy 53% F and 44% Zn), 0.97 from that at 180 cm⁻¹ (58% Zn and 39% F) and 0.57 from that at 615 cm⁻¹ (60% F and 40% Co). The polar vibrations' mean frequency, weighted by what each adds and taken over inverse squares, is 215 cm⁻¹.", "The lowest optical vibration's kinetic energy is 100% F, and the highest one's 60% F and 40% Co.", "The structure's symmetry forbids piezoelectricity.", "For comparison, the crystal was relaxed again and calculated wholly in PBEsol, with a U of 3.32 eV on Co. Its volume there is 1.3% larger. Its gap on the k-mesh is then 1.40 eV. That gives a mean electronic permittivity of 4.09 and a static one of 7.80, with the lowest vibration at 132 cm⁻¹. That relaxation, and any run in PBEsol with phonons or Berry phases, count in this record's times, but not in its values."]}, "run_times": {"this_property": ["r²SCAN+U finite-difference Γ-point phonons with their ground state (16 atoms, 98 k-points, spin-polarised): 2.2 min on 16 vCPUs (AMD EPYC).", "r²SCAN+U single point with Berry-phase polarisation, 9 runs (16 atoms, 6×6×6 k-mesh, spin-polarised): 10 to 41 s each on 16 vCPUs (AMD EPYC), summing to 5.1 min.", "HSE06 single point (16 atoms, 32 k-points, spin-polarised): 89 s on 16 vCPUs (AMD EPYC).", "HSE06 DFPT permittivity and Born charges with their ground state (16 atoms, 32 k-points, further k-points of its own for the field's response, spin-polarised): 2.7 min on 32 vCPUs (AMD EPYC).", "PBEsol+U single point (16 atoms, 50 k-points, spin-polarised): 9 s on 4 vCPUs (AMD EPYC).", "PBEsol+U search for the lowest filling of the orbitals, 2 runs (16 atoms, 16 k-points, spin-polarised, light settings): 4 to 37 s each on 4 vCPUs (AMD EPYC).", "PBEsol+U single point, 3 runs (16 atoms, spin-polarised): from 6 s (50 k-points) to 8 s (32 k-points, light settings) on 4 vCPUs (AMD EPYC), summing to 20 s.", "PBEsol+U single point (16 atoms, 256 k-points, spin-polarised): 8 s on 16 vCPUs (AMD EPYC).", "PBEsol+U relaxation (16 atoms, 50 k-points, spin-polarised, 6 steps): 13 s on 4 vCPUs (AMD EPYC).", "PBEsol+U single point with band energies, 2 runs (16 atoms, 256 k-points, spin-polarised): 11 s (bands at 78 k-points) and 12 s (bands at 55 k-points) on 16 vCPUs (AMD EPYC).", "PBEsol+U DFPT Γ-point phonons, permittivity and Born charges with their ground state (16 atoms, 196 k-points, further k-points of its own for the field's response, spin-polarised): 1.8 min on 16 vCPUs (AMD EPYC).", "Together these used 4.5 vCPU-hours."]}}